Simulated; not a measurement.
{"property": "migration barrier of a dopant or an impurity", "host": "YF3", "host_structure": "orthorhombic", "guest": "Ni", "defect": "interstitial Ni", "charge": 0, "unpaired_electrons": 0, "choice_of_charge": "A rough first look in r²SCAN tried the charges +2, +1 and 0. This one was taken as the lowest of those over part of the gap. It needn't be the stable one at a given Fermi level.", "definition": "The highest point of the lowest path that was found on which the guest can travel without end in at least one direction, counted from the defect's lowest form (a form is a relaxed local minimum), at a fixed charge and spin. As for diffusion in equilibrium, the path needn't pass through that form, though a guest that starts there has to get out of it first. The guest may take a host atom's site while that atom stays beside it (within 3.3 Å for the lowest form, unless the path has a lower one, and about 4.6 Å on the way, or 0.3 Å more in the larger cell). It leaves out the energy to form the defect, and any trapping at others.", "method": "Plane-wave PAW DFT in our DFT code, on the host's r²SCAN lattice, with the supercell fixed and all atoms free. Forms were relaxed from many starts and joined by climbing-image elastic bands, in r²SCAN at 420 eV, in 64 sites with one mean-value k-point. The search then went on from its low forms and hops in 256 sites with the Γ point. In all it took 94 relaxations and 63 bands in r²SCAN. r²SCAN's barrier is from single points on the deciding structures, at 520 eV with one mean-value k-point. HSE06's adds to each of those the change from r²SCAN to HSE06 in the 64-site cell, where both relaxed the forms and the bands. HSE06 had no search of its own. The barrier has no spin polarisation. Single points at 420 eV, with the searches' k-points, then tested the lowest form and the highest saddle against r²SCAN's triplet and, if that lay under 2.5 eV above, against a start with opposite spins. Warnings about magnetism can come from those. There is no zero-point, thermal, spin–orbit or added dispersion term.", "known_errors": "Against measured barriers of interstitials, r²SCAN missed 13 in covalent semiconductors, mostly silicon, by 0.11 eV on average (at worst 0.75 too low); 5 of H, Li and He in TiO₂, SnO₂ and In₂O₃ by 0.42 eV on average (at worst 1.15 too low); and 10 loosely measured ones, most in nitrides, by 0.43 eV on average (at worst 1.15 too low). HSE06 did about as well. None was of a halogen or in HfO₂, ZrO₂ or Al₂O₃, and a measured barrier can include trapping or be along a harder direction. The search can miss a lower form or path. A second one, with other random starts and twice the effort, moved 3 of 97 barriers by over 0.1 eV. VASP, on the same structures, came within 0.02 eV of 18 r²SCAN barriers of closed-shell defects in hosts with a gap, on average, and 0.11 at worst.", "migration_barrier_eV": {"r2SCAN": 0.77, "HSE06": 0.69}, "r2SCAN_barrier_is_for_travel": "along [0 1 0]", "directions": {"about": "These are r²SCAN's as relaxed, and those by extent count from form A. Directions and planes are in the conventional cell, and stand for their equivalents, which together may span more dimensions than one path does. All but the lowest had a lighter search, and so are upper bounds.", "r2SCAN_barriers_by_extent_of_travel_eV": {"along [0 1 0]": 0.77, "in all three dimensions": 1.15}}, "path": {"about": "Structures and energies here are r²SCAN's as relaxed, before the final single points, and energies count from form A. A letter stands for all of a form's copies by symmetry, and a hop may be taken either way. Up to five of the lowest forms are listed, with those on the path. Other atoms than those named may lie well off their sites.", "forms": {"A": {"r2SCAN_energy_eV": 0.0, "is": "Ni between the sites. Nearest to the guest are 2 F at 1.81 to 1.85 Å and 1 F at 2.24 Å."}, "B": {"r2SCAN_energy_eV": 0.4, "is": "Ni between the sites. Nearest to the guest are 2 F at 1.79 to 1.86 Å."}, "C": {"r2SCAN_energy_eV": 0.5, "is": "Ni between the sites. Nearest to the guest are 2 F at 1.79 to 1.90 Å."}, "D": {"r2SCAN_energy_eV": 0.73, "is": "Ni between the sites. Nearest to the guest are 2 F at 1.82 to 1.89 Å and 1 F at 2.14 Å."}}, "hops": [{"hop": 1, "between": ["A", "A"], "largest_moves": "Ni by 1.7 Å", "r2SCAN_energies_along_it_eV": [0.0, 0.28, 0.77, 0.28, 0.0], "is_the_highest": true}, {"hop": 2, "between": ["A", "A"], "largest_moves": "Ni by 2.2 Å", "r2SCAN_energies_along_it_eV": [0.0, 0.29, 0.45, 0.66, 0.52, 0.37, 0.2, 0.0]}], "a_sequence_of_hops_that_repeats": [1, 2], "at_the_highest_saddle": "Nearest to the guest are 1 F at 1.83 Å and 2 F at 2.04 Å."}, "r2SCAN_as_relaxed_by_sites_in_the_supercell_eV": {"64": 0.79, "256": 0.77, "64, for the larger cell's form and saddle": 0.79}, "structures": {"about": "The cells are the host's r²SCAN ones. The atoms are those within 4.5 Å of the guest, in Å from it, as r²SCAN relaxed them. The saddle needn't lie beside the lowest form.", "space_group": "Pnma (62)", "conventional_cell_ang": [[6.374, 0.0, 0.0], [0.0, 6.862, 0.0], [0.0, 0.0, 4.377]], "supercell_ang": [[12.748, 0.0, -8.754], [-12.748, 0.0, -8.754], [0.0, 13.723, 8.754]], "lowest_form": ["Ni 0.00 0.00 0.00", "F -1.33 -0.99 -0.73", "F 1.61 0.60 0.70", "F 0.44 1.39 -1.70", "Y 0.25 -0.93 2.29", "F -1.77 0.42 1.82", "Y 0.15 -0.90 -2.51", "F -0.51 2.59 0.45", "F 1.55 -2.16 0.72", "F 2.41 -0.85 -1.80", "F 0.37 1.31 2.83", "F -2.83 1.30 -0.43", "Y 1.72 2.69 -0.24", "F -1.69 -2.13 1.75", "F -1.71 0.48 -2.74", "Y -3.13 -0.86 0.46", "F 0.37 -2.97 -1.57", "Y 3.37 -0.85 0.30", "Y -1.53 2.59 -1.86", "F 2.46 -0.83 2.68", "F 3.59 1.33 -0.49", "Y -1.52 2.57 2.54", "F -1.74 -2.21 -2.79", "F 1.46 0.42 -3.83", "F -2.87 -3.02 -0.43", "F 2.67 2.65 1.86", "F 0.38 -3.09 2.82", "F 0.35 3.90 -1.59", "F -0.54 -4.28 0.47", "F -0.88 -0.86 4.20", "F -4.04 -0.85 -1.69"], "highest_saddle": ["Ni 0.00 0.00 0.00", "F 1.64 0.00 -0.81", "F -1.39 -1.33 0.68", "F -1.39 1.33 0.68", "Y 0.03 0.00 2.34", "Y 0.16 0.00 -2.62", "F -0.11 -2.13 -1.63", "F -0.11 2.13 -1.63", "F -2.11 0.00 -1.82", "F 2.00 -1.27 1.78", "F 2.00 1.27 1.78", "Y -3.17 0.00 0.26", "Y 3.38 0.00 0.44", "F -2.18 0.00 2.71", "F 0.79 -3.41 0.44", "F 0.79 3.41 0.44", "F -0.12 -2.20 2.80", "F -0.12 2.20 2.80", "F 2.02 -1.35 -2.82", "F 2.02 1.35 -2.82", "Y -1.42 -3.44 -0.23", "Y -1.42 3.44 -0.23", "F 3.11 -2.16 -0.45", "F 3.11 2.16 -0.45", "F -3.34 -2.17 -0.51", "F -3.34 2.17 -0.51", "F -1.18 -1.29 -3.87", "F -1.19 1.29 -3.87", "Y 1.79 -3.41 -1.86", "Y 1.79 3.41 -1.86", "F 1.16 0.00 4.22"]}, "warnings_in_any_run_including_those_set_aside": {"cutoff_below_recommended": "The cutoff of 420 eV is below the recommended 500 eV.", "changed_orbitals": "An atom's p, d or f electrons moved to other orbitals or atoms between two SCF runs.", "neb_electronic_states": "The barrier may be based on energies from two different electronic states.", "neb_end_point": "The last end point is at least 0.400 eV higher than another geometry on the same side of the energy maximum, so the barrier from this end point is underestimated.", "lost_moment": "An atom or the cell lost its initial magnetic moment."}, "run_times": ["a first look at one charge, with several r²SCAN relaxations side by side, in our DFT code (65 atoms): 254 s on 16 vCPUs (AMD EPYC).", "a stretch of the search, which is many r²SCAN relaxations and elastic bands, in our DFT code, 2 runs (65 to 257 atoms): 2,980 to 3,690 s each on 16 vCPUs (AMD EPYC).", "r²SCAN single point, in our DFT code, 2 runs (65 atoms): 14 to 16 s each on 16 vCPUs (AMD EPYC).", "r²SCAN single point, at the higher cutoff and on the finer mesh, in our DFT code, 3 runs (257 atoms): 78 to 91 s each on 16 vCPUs (AMD EPYC).", "relaxations in r²SCAN and then in HSE06, in our DFT code (65 atoms): 53 s on 16 vCPUs (AMD EPYC).", "elastic bands in r²SCAN and then in HSE06, with their ends' relaxations, in our DFT code, 2 runs (65 atoms): 224 to 276 s each on 16 vCPUs (AMD EPYC).", "HSE06 single point, in our DFT code (65 atoms): 46 s on 16 vCPUs (AMD EPYC).", "r²SCAN single points that test a closed shell against spin-polarised states, in our DFT code (257 atoms): 407 s on 16 vCPUs (AMD EPYC).", "r²SCAN and HSE06 single points that test a closed shell against spin-polarised states, in our DFT code, 2 runs (65 atoms): 200 to 352 s each on 16 vCPUs (AMD EPYC)."]}